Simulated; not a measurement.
{"formula": "Lu6IrO12", "space_group": "R-3", "property": "dielectric response", "method": {"name": "r²SCAN finite displacements for the vibrations and the Born charges, by forces and Berry phases, and HSE06 perturbation theory for the electronic permittivity, at 0 K, in its magnetic order and averaged over that order's domains", "program": "dft", "known_error": "In our tests of this method on magnetic insulators in which HSE06 gave a value, most of them with a U, the electronic permittivity was typically 5% from the measured one (12 crystals, whose mean errors reached 10%), and the static one typically 7% (15, many measured at room temperature, whose mean errors reached 21%), but no tested crystal had a moment on a 4d or 5d metal."}, "notes": ["Perturbation theory here doesn't take r²SCAN with spin, so the electronic permittivity is HSE06's, on the same structure.", "The indices and the reflectance, at normal incidence, hold well below the gap and above the vibrations, and the polarisability is by Clausius and Mossotti's relation. A single permittivity is a mean over directions, and the single index and the reflectance follow from the mean electronic permittivity. The principal indices are listed lowest first, and the birefringence is their spread.", "Tensors have x along a and y in the plane of a and b, and a Born tensor is that of the atom at its site's listed position, with a row for each direction of the field. An element's sites are numbered in the structure's order.", "The listed frequencies are harmonic, at Γ and transverse, with each degenerate set given once. Stability away from Γ wasn't calculated.", "The values leave out spin–orbit coupling.", "The remaining notes are on the crystal's structure and ground state.", "With spin–orbit coupling a gap in r²SCAN is usually too narrow, so it needn't be nearer the real one than the gap without.", "The magnetic orders were compared without spin–orbit coupling, which is strong on Ir, and can change which is lowest.", "r²SCAN can choose the wrong magnetic order, or give one to a crystal that really has none."], "caution": "Some of these results are doubtful; see the notes after them.", "values": {"static_permittivity": 19.4, "electronic_permittivity": 4.86, "ionic_permittivity": 14.5, "refractive_index": 2.21, "principal_refractive_indices": [2.164, 2.226, 2.226], "birefringence": 0.062, "reflectance_below_the_gap": 0.141, "electronic_polarisability_Å3_per_formula_unit": 32.5, "static_permittivity_tensor": [[20.5, 0, 0], [0, 20.5, 0], [0, 0, 17.0]], "electronic_permittivity_tensor": [[4.96, 0, 0], [0, 4.96, 0], [0, 0, 4.68]], "born_charges_e": [{"site": "Lu", "mean": 3.97, "tensor": [[3.9, 0.41, -0.29], [0.37, 4.09, -0.48], [-0.43, 0.25, 3.92]]}, {"site": "Ir", "mean": 7.18, "tensor": [[7.6, -0.1, 0], [0.1, 7.6, 0], [0, 0, 6.36]]}, {"site": "O1", "mean": -2.66, "tensor": [[-2.92, -0.19, -0.17], [-0.13, -2.54, 0.09], [0.04, -0.25, -2.5]]}, {"site": "O2", "mean": -2.51, "tensor": [[-1.82, 0.77, -0.28], [0.71, -3.24, 1.03], [-0.47, 1.33, -2.48]]}], "infrared_active_frequencies_cm-1": [94, 106, 142, 152, 165, 183, 276, 280, 344, 352, 382, 386, 419, 438, 528, 563, 596, 600], "permittivity_that_each_adds": [0.08, 1.75, 2.92, 0.52, 0.39, 0.01, 0.3, 1.61, 1.4, 3.18, 0.47, 0.21, 0.05, 0.86, 0.12, 0.23, 0.28, 0.11], "other_optical_frequencies_cm-1": [83, 108, 117, 124, 156, 188, 241, 246, 344, 360, 396, 400, 422, 488, 558, 581, 659, 714], "highest_polar_longitudinal_frequency_cm-1": 695}, "structure": {"cell": {"a": 9.59, "c": 9.107}, "sites": [["Lu", "18f", 0.0408, 0.2541, 0.6431], ["Ir", "3a", 0, 0, 0], ["O", "18f", 0.0311, 0.2217, 0.399], ["O", "18f", 0.0381, 0.1879, 0.8871]], "relaxed_in": "r²SCAN", "starting_structure": "a guess, made by putting other elements into another crystal's structure, and relaxing or resizing it with learned potentials"}, "ground_state": {"method": "r²SCAN", "program": "dft", "energy_above_hull_meV_per_atom": 0, "magnetic_order": "antiferromagnetic"}, "notes_on_the_results": {"notes": ["Of the 14.5 that the ions add to the mean permittivity, 3.18 comes from the vibration at 352 cm⁻¹ (kinetic energy 88% O), 2.92 from that at 142 cm⁻¹ (40% Lu, 33% Ir and 27% O) and 1.75 from that at 106 cm⁻¹ (79% Lu and 15% Ir). The polar vibrations' mean frequency, weighted by what each adds and taken over inverse squares, is 187 cm⁻¹.", "The lowest optical vibration's kinetic energy is 94% Lu, and the highest one's 100% O.", "Where the gap without exact exchange is narrow or closed, as it is here, HSE06's electronic permittivity can be far off.", "The structure's symmetry forbids piezoelectricity.", "A comparison in PBEsol, with a U of 2.5 eV on Ir, on the crystal relaxed again, gave no result. One of its runs stopped before its end. That relaxation, and any run in PBEsol with phonons or Berry phases, count in this record's times, but not in its values.", "The remaining notes are on the crystal's structure and ground state.", "The ground state's band edges weren't searched for again with spin–orbit coupling, so its gap with that may be too wide.", "Without a U, the gap in r²SCAN of a compound with moments on an open d shell can be several times too narrow."]}, "run_times": {"this_property": ["r²SCAN finite-difference Γ-point phonons with their ground state (38 atoms, 60 k-points, spin-polarised): 4.1 h on 16 vCPUs (AMD EPYC).", "r²SCAN single point with Berry-phase polarisation, 58 runs (38 atoms, 108 k-points, spin-polarised): 15 to 28 min each on 16 vCPUs (AMD EPYC), summing to 21 h.", "HSE06 single point (38 atoms, 18 k-points, spin-polarised): 2.6 min on 16 vCPUs (AMD EPYC).", "HSE06 DFPT permittivity and Born charges with their ground state (38 atoms, 18 k-points, spin-polarised): 2.0 h on 32 vCPUs (AMD EPYC).", "PBEsol+U single point, 3 runs (38 atoms, spin-polarised): from 21 s (24 k-points) to 77 s (100 k-points) on 16 vCPUs (AMD EPYC), summing to 2.8 min.", "PBEsol+U relaxation (38 atoms, 40 k-points, spin-polarised, 5 steps): 42 s on 16 vCPUs (AMD EPYC).", "PBEsol+U single point with band energies, 3 runs (38 atoms, 100 k-points, spin-polarised): from 88 s (bands at 38 k-points) to 2.5 min (bands at 85 k-points) on 16 vCPUs (AMD EPYC), summing to 5.9 min.", "PBEsol+U DFPT Γ-point phonons, permittivity and Born charges with their ground state, unfinished (38 atoms, 100 k-points, spin-polarised): 7.5 h on 32 vCPUs (AMD EPYC).", "Together these used 705 vCPU-hours."]}}